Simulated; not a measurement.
{"material": "amorphous SiO₂/largely crystalline HfO₂ with an oxide layer of 75% Mo and 25% Pb", "family": "dipole layers between amorphous silica and largely crystalline hafnia", "design": {"dopant": "Mo", "codopant": "Pb", "share": 25}, "added_cations_1e14_per_cm2": {"Mo": 5.44, "Pb": 1.81}, "method": "Learned potentials made this structure. NEP89 quenched the two films, and PET-MAD relaxed them, and then, with every mass set to 25 u, melted the middle of the stack at 5000 K, held it at 3200 K for 4.5 ps, cooled it to 1400 K in 9 ps and then to 100 K, and relaxed it. r²SCAN at 500 eV (PAW, Γ point, dipole correction) then relaxed it for up to 12 steps, towards 0.12 eV/Å. Atoms tagged 0 stayed where the potentials put them, and those tagged 2 moved as one body. The undoped stacks' and crystalline oxides' values were calculated beforehand in the DFT code, with the same PAW files. A threshold shift is the vacuum step of a blank, which is the same stack with a layer of HfO₂, less this stack's.", "check_against_measurements": "This method missed its check: for six elements, differences between mean shifts were 0.32 V off, where 0.25 was allowed and predicting no change gives 0.44. That supports a large change's direction, and not its size. The other quantities are unchecked. No measured shift was compared for Mo. No measured shift was compared for Pb.", "limits": "There is no silicon channel, gate metal or fixed charge, and the layer was put at the interface by hand. The potentials have no explicit long-range electrostatics. PET-MAD's energies favour large dipoles more than r²SCAN's do, so it probably exaggerates differences between layers. The slab's free faces can set its gap. The melt's height is fixed by an assumed volume for each oxide, which the added thickness mostly repeats.", "note": "This is one small glass. Its step scatters from glass to glass by 0.6 to 1.2 V, depending on the layer, so only the mean of many is a prediction. A state's shares are as the DFT code divides it among the atoms, and another division would give other shares.", "zero_of_the_shifts": "The blank only adds HfO₂ to HfO₂, which should shift nothing, yet its vacuum step lies 0.26 ± 0.05 V from that of the stack with no layer, for an unknown cause. So the zero of these shifts is unsure by about that much, and those from the blank were mostly more negative than the measured ones.", "threshold_shift_of_all_cells_V": {"mean": -0.467, "standard_error": 0.072, "cells": 124, "mean_from_the_stack_with_no_layer": -0.209}, "left_out_of_the_mean_because": "the gap was under 0.2 eV", "r2SCAN": {"vacuum_step_hafnia_less_silica_eV": -1.319, "slab_gap_eV": 0.093, "highest_filled_state_shares": {"O": 0.33, "Si": 0.0, "Hf": 0.02, "Mo": 0.62, "Pb": 0.02}, "lowest_empty_state_shares": {"O": 0.34, "Si": 0.0, "Hf": 0.04, "Mo": 0.62, "Pb": 0.01}, "threshold_shift_V": 0.343, "largest_force_left_eV_per_angstrom": 0.218, "dopants": {"Mo": {"effective_coordination_number": 4.1, "oxygen_bond_angstrom": 1.814, "share_of_its_oxygens_on_Si": 0.12, "share_of_its_oxygens_on_Hf": 0.52}, "Pb": {"effective_coordination_number": 3.15, "oxygen_bond_angstrom": 2.35, "share_of_its_oxygens_on_Si": 0.0, "share_of_its_oxygens_on_Hf": 0.6}}, "Si_O_Si_bridges": 45, "oxygens_on_one_Si": 6, "O_O_bonds": 1}, "structure_from_the_learned_potentials": {"cell_angstrom": [10.5, 10.5, 31.0], "elements": "O O O O O O Si O Si Si Si O O O O O Si Si Si O O O O O O Si Si Si O O O Si O O O O Si O O O O Si O O O O Si Si O O Si Si O O Si O O O O O Si Si Si Si O O O Si O O O Si O O Hf O O Hf O Hf O O O Hf O Hf O O O O Hf O Hf Hf Hf Hf O O O O O O Hf O O O Hf O Hf O O O O Hf O O Hf Hf O O O Hf O O Hf O Hf O O O Hf Hf O O O Hf Hf O O O O Hf O O O O O Mo O O Pb Pb O O O O O O O O Mo O O O O Mo O Mo Mo Mo O O", "tags": "1011100110110100010100100110001000010111100100001000111100111110010101012111221222212211122121112112112221111211222212122112211221112212211122211111111111111111111111111111", "positions_angstrom": [[7.692, 2.622, 10.058], [5.072, 6.774, 6.705], [4.923, 6.554, 10.317], [8.235, 4.38, 12.053], [1.073, 8.309, 12.242], [7.881, 7.636, 6.368], [1.552, 8.604, 6.71], [6.103, 8.556, 11.181], [3.723, 5.517, 10.021], [4.148, 9.952, 6.542], [8.373, 0.265, 11.929], [2.208, 5.845, 10.61], [2.979, 3.093, 6.612], [3.678, 2.141, 12.621], [3.766, 5.393, 8.434], [9.77, 1.144, 8.799], [4.413, 2.364, 6.843], [5.968, 9.162, 12.68], [8.202, 1.289, 9.203], [3.979, 4.109, 10.769], [1.189, 4.68, 8.194], [5.832, 3.13, 6.535], [2.025, 0.195, 12.378], [2.469, 7.542, 7.574], [9.342, 5.638, 5.646], [0.336, 7.129, 13.07], [3.565, 0.614, 12.096], [9.357, 4.074, 6.093], [6.7, 7.83, 8.559], [0.802, 9.751, 7.574], [1.311, 6.722, 9.843], [0.252, 5.694, 9.055], [4.373, 0.968, 5.995], [9.897, 6.681, 8.054], [2.63, 5.498, 6.112], [7.553, 6.429, 10.544], [3.447, 0.871, 8.996], [8.2, 1.823, 12.445], [0.721, 9.877, 10.163], [5.959, 3.236, 12.164], [9.553, 6.633, 12.223], [7.42, 2.819, 6.815], [1.883, 1.278, 8.813], [3.835, 4.647, 13.323], [0.444, 3.66, 6.005], [4.423, 2.023, 8.432], [1.805, 4.212, 6.737], [0.62, 0.262, 8.813], [7.357, 9.98, 12.863], [3.784, 10.035, 8.135], [9.432, 7.019, 6.514], [6.34, 7.835, 6.982], [4.66, 10.132, 12.781], [9.772, 5.005, 10.113], [6.315, 7.363, 10.102], [1.404, 5.909, 13.206], [8.34, 2.939, 5.407], [7.462, 1.465, 7.748], [1.958, 4.394, 15.222], [3.842, 0.573, 10.517], [4.366, 3.55, 12.235], [8.784, 5.654, 11.225], [2.622, 5.385, 14.115], [3.541, 6.37, 7.16], [8.438, 3.956, 7.491], [7.994, 0.12, 10.339], [2.795, 9.296, 5.837], [7.467, 3.044, 11.616], [5.598, 9.187, 6.417], [9.897, 10.402, 12.315], [0.24, 7.899, 5.971], [0.818, 9.805, 11.765], [7.753, 3.1, 23.575], [6.32, 4.923, 21.704], [2.248, 6.684, 21.453], [6.48, 8.554, 20.869], [7.752, 10.102, 23.575], [3.914, 1.347, 24.072], [7.54, 2.568, 16.484], [1.249, 6.596, 25.167], [7.796, 1.349, 25.532], [10.281, 6.598, 23.773], [10.28, 3.098, 23.775], [7.376, 3.156, 21.439], [2.544, 4.846, 25.543], [1.249, 3.096, 25.168], [1.177, 8.517, 21.261], [1.637, 9.208, 16.008], [6.464, 1.086, 21.493], [7.796, 4.848, 25.53], [6.504, 3.095, 25.162], [3.608, 8.269, 22.039], [9.166, 4.847, 24.059], [2.253, 3.307, 21.54], [4.832, 4.935, 20.229], [7.749, 9.998, 21.512], [0.103, 1.346, 25.588], [4.102, 9.81, 20.042], [3.21, 6.671, 14.95], [5.357, 1.345, 25.593], [5.686, 3.065, 20.124], [1.178, 6.576, 16.681], [1.25, 10.095, 25.168], [0.102, 4.847, 25.589], [2.503, 6.6, 23.586], [1.824, 3.362, 17.364], [10.141, 4.838, 20.336], [6.187, 6.347, 19.621], [4.972, 1.163, 20.166], [10.279, 10.096, 23.776], [9.567, 0.139, 15.644], [3.48, 1.412, 21.726], [5.027, 10.096, 23.78], [6.503, 6.595, 25.161], [2.544, 1.35, 25.544], [5.356, 8.345, 25.593], [5.021, 8.057, 19.334], [9.166, 1.347, 24.06], [1.18, 0.436, 20.311], [2.501, 3.101, 23.584], [7.754, 6.6, 23.574], [7.455, 6.62, 21.382], [3.679, 6.64, 20.042], [2.544, 8.348, 25.541], [3.916, 8.346, 24.07], [8.874, 8.24, 21.898], [10.107, 8.098, 19.908], [5.356, 4.846, 25.592], [7.796, 8.348, 25.529], [8.058, 8.156, 15.951], [2.617, 9.904, 21.475], [10.025, 8.838, 16.071], [0.102, 8.345, 25.59], [5.027, 3.096, 23.78], [8.842, 4.87, 21.935], [6.503, 10.095, 25.162], [9.167, 8.346, 24.059], [5.962, 8.523, 17.642], [6.203, 0.825, 18.471], [6.008, 6.385, 16.029], [5.028, 6.595, 23.778], [3.914, 4.846, 24.071], [2.501, 10.102, 23.585], [3.645, 4.833, 21.949], [9.12, 10.066, 20.051], [0.844, 6.475, 19.925], [10.361, 7.704, 14.477], [3.472, 3.146, 17.918], [8.43, 3.519, 19.793], [6.0, 8.138, 13.937], [7.865, 4.749, 17.834], [9.398, 2.033, 14.795], [4.623, 2.295, 16.514], [8.959, 1.452, 21.746], [10.293, 4.644, 18.212], [3.532, 1.558, 18.721], [9.723, 4.804, 15.659], [0.475, 2.899, 20.589], [10.166, 8.51, 18.038], [4.599, 4.53, 18.019], [10.125, 1.26, 20.047], [8.805, 6.495, 19.885], [1.11, 4.939, 21.824], [3.393, 7.864, 17.863], [4.355, 8.978, 15.677], [6.212, 1.409, 16.771], [3.046, 3.779, 19.752], [0.671, 4.926, 16.587], [2.959, 8.068, 16.175], [6.3, 8.038, 15.846], [9.929, 1.558, 18.408], [6.432, 0.113, 15.686]]}, "structure_after_r2SCAN": {"cell_angstrom": [10.5, 10.5, 31.0], "elements": "O O O O O O Si O Si Si Si O O O O O Si Si Si O O O O O O Si Si Si O O O Si O O O O Si O O O O Si O O O O Si Si O O Si Si O O Si O O O O O Si Si Si Si O O O Si O O O Si O O Hf O O Hf O Hf O O O Hf O Hf O O O O Hf O Hf Hf Hf Hf O O O O O O Hf O O O Hf O Hf O O O O Hf O O Hf Hf O O O Hf O O Hf O Hf O O O Hf Hf O O O Hf Hf O O O O Hf O O O O O Mo O O Pb Pb O O O O O O O O Mo O O O O Mo O Mo Mo Mo O O", "tags": "1011100110110100010100100110001000010111100100001000111100111110010101012111221222212211122121112112112221111211222212122112211221112212211122211111111111111111111111111111", "positions_angstrom": [[7.707, 2.63, 10.027], [5.072, 6.774, 6.705], [4.97, 6.471, 10.322], [8.223, 4.357, 12.035], [1.044, 8.25, 12.232], [7.881, 7.636, 6.368], [1.552, 8.604, 6.71], [6.115, 8.512, 11.17], [3.743, 5.466, 10.024], [4.148, 9.952, 6.542], [8.341, 0.234, 11.91], [2.22, 5.818, 10.581], [2.979, 3.093, 6.612], [3.708, 2.031, 12.592], [3.766, 5.393, 8.434], [9.77, 1.144, 8.799], [4.413, 2.364, 6.843], [5.966, 9.073, 12.695], [8.202, 1.289, 9.203], [3.958, 4.027, 10.722], [1.189, 4.68, 8.194], [5.832, 3.13, 6.535], [2.003, 0.13, 12.352], [2.469, 7.542, 7.574], [9.342, 5.638, 5.646], [0.386, 7.023, 13.068], [3.556, 0.508, 12.086], [9.357, 4.074, 6.093], [6.7, 7.83, 8.559], [0.802, 9.751, 7.574], [1.344, 6.711, 9.82], [0.252, 5.694, 9.055], [4.373, 0.968, 5.995], [9.897, 6.681, 8.054], [2.63, 5.498, 6.112], [7.598, 6.415, 10.506], [3.447, 0.871, 8.996], [8.211, 1.792, 12.392], [0.714, 9.851, 10.144], [5.957, 3.174, 12.097], [9.552, 6.594, 12.246], [7.42, 2.819, 6.815], [1.883, 1.278, 8.813], [3.823, 4.521, 13.264], [0.444, 3.66, 6.005], [4.423, 2.023, 8.432], [1.805, 4.212, 6.737], [0.62, 0.262, 8.813], [7.306, 9.978, 12.845], [3.784, 10.035, 8.135], [9.432, 7.019, 6.514], [6.34, 7.835, 6.982], [4.613, 9.991, 12.769], [9.797, 4.996, 10.119], [6.334, 7.326, 10.102], [1.453, 5.81, 13.088], [8.34, 2.939, 5.407], [7.462, 1.465, 7.748], [1.79, 4.066, 14.99], [3.84, 0.514, 10.5], [4.361, 3.449, 12.189], [8.794, 5.629, 11.234], [2.546, 5.14, 14.072], [3.541, 6.37, 7.16], [8.438, 3.956, 7.491], [7.972, 0.105, 10.31], [2.795, 9.296, 5.837], [7.476, 3.012, 11.601], [5.598, 9.187, 6.417], [9.856, 10.318, 12.284], [0.24, 7.899, 5.971], [0.789, 9.742, 11.75], [7.864, 2.714, 23.65], [6.506, 4.521, 21.759], [2.401, 6.311, 21.505], [6.633, 8.204, 20.929], [7.864, 9.716, 23.651], [4.026, 0.961, 24.147], [7.804, 2.015, 16.448], [1.36, 6.21, 25.242], [7.908, 0.963, 25.607], [10.392, 6.212, 23.848], [10.391, 2.712, 23.85], [7.534, 2.693, 21.525], [2.655, 4.46, 25.618], [1.361, 2.71, 25.243], [1.322, 8.14, 21.307], [1.691, 8.815, 16.266], [6.582, 0.678, 21.542], [7.908, 4.462, 25.606], [6.615, 2.709, 25.237], [3.724, 7.909, 22.13], [9.278, 4.461, 24.135], [2.455, 2.919, 21.571], [5.026, 4.551, 20.299], [7.915, 9.649, 21.574], [0.214, 0.96, 25.663], [4.215, 9.421, 20.094], [3.186, 6.318, 15.006], [5.468, 0.959, 25.668], [5.872, 2.664, 20.206], [1.324, 6.116, 16.784], [1.361, 9.709, 25.243], [0.214, 4.462, 25.664], [2.614, 6.214, 23.661], [2.084, 3.235, 17.367], [10.325, 4.447, 20.42], [6.336, 6.018, 19.734], [5.104, 0.77, 20.168], [10.39, 9.71, 23.852], [9.717, -0.147, 15.788], [3.644, 1.035, 21.812], [5.139, 9.71, 23.855], [6.614, 6.209, 25.236], [2.655, 0.964, 25.62], [5.467, 7.959, 25.668], [5.17, 7.674, 19.395], [9.278, 0.961, 24.135], [1.227, 0.122, 20.554], [2.613, 2.715, 23.66], [7.865, 6.214, 23.65], [7.588, 6.251, 21.437], [3.853, 6.267, 20.133], [2.656, 7.963, 25.617], [4.027, 7.96, 24.146], [9.013, 7.882, 21.984], [10.228, 7.726, 19.991], [5.468, 4.46, 25.668], [7.907, 7.962, 25.605], [8.131, 7.802, 15.914], [2.724, 9.56, 21.526], [10.072, 8.541, 16.176], [0.213, 7.959, 25.665], [5.139, 2.71, 23.855], [8.982, 4.439, 21.998], [6.615, 9.709, 25.237], [9.278, 7.96, 24.135], [6.061, 8.096, 17.652], [6.378, 0.391, 18.527], [6.035, 6.095, 15.846], [5.139, 6.209, 23.854], [4.026, 4.46, 24.147], [2.613, 9.716, 23.661], [3.827, 4.451, 22.042], [9.236, 9.745, 20.081], [0.992, 6.112, 20.005], [10.499, 7.495, 14.529], [3.779, 2.855, 17.973], [8.74, 2.745, 19.944], [6.064, 8.001, 13.89], [8.154, 4.09, 17.742], [9.676, 1.76, 14.84], [4.939, 1.886, 16.53], [9.082, 1.026, 21.954], [10.326, 4.291, 18.382], [3.719, 1.222, 18.735], [9.745, 3.974, 15.974], [0.692, 2.55, 20.666], [10.184, 8.109, 18.116], [4.942, 4.186, 18.105], [10.194, 0.997, 20.059], [8.958, 6.119, 20.012], [1.299, 4.569, 21.898], [3.536, 7.409, 17.947], [4.382, 8.554, 15.742], [6.422, 0.934, 16.8], [3.227, 3.471, 19.823], [0.854, 4.443, 16.709], [2.996, 7.653, 16.299], [6.36, 7.746, 15.822], [10.266, 1.155, 18.388], [6.518, -0.407, 15.73]]}, "run_times": ["melt and quench of 2 cells with the learned potential PET-MAD, 64 runs (172 atoms): 2,298 to 9,386 s each on 4 vCPUs (AMD EPYC, Intel Xeon).", "r²SCAN relaxation, 128 runs (172 atoms): 112 to 1,208 s each on 16 vCPUs (AMD EPYC, Intel Xeon).", "HSE06 single point, 4 runs (172 atoms): 526 to 946 s each on 16 vCPUs (AMD EPYC, Intel Xeon)."]}